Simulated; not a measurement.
{"formula": "Sn3GeSe4", "space_group": "Pm", "property": "spin–orbit splittings at the band edges", "method": {"name": "r²SCAN with spin–orbit coupling", "program": "dft", "known_error": "In our tests on 11 semiconductors with no atom heavier than tellurium, r²SCAN's split-off energies were typically 5% under the measured ones (in Carrier and Wei, arXiv:cond-mat/0403409), while its gaps are usually too narrow, and its spin splittings have had only one test against measurement (Sakano et al., arXiv:1205.3005)."}, "notes": ["The bands, and so the gap, were made self-consistent with spin–orbit coupling, with no atom moved.", "Coordinates of k are in the reciprocal axes of the conventional cell."], "caution": "The crystal's structure or ground state is in some doubt; see the notes after the results.", "values": {"r²SCAN_gap_without_the_coupling_eV": 0.8, "r²SCAN_gap_with_the_coupling_eV": 0.76, "valence_top_at": "near k = (0.44, 0, 0.29)", "conduction_bottom_at": "near k = (0, 0.34, 0)", "valence_spin_splitting_meV": 2, "conduction_spin_splitting_meV": 38}, "structure": {"cell": {"a": 4.579, "b": 4.039, "c": 11.367, "beta": 90.19}, "sites": [["Sn", "1a", 0, 0, 0], ["Sn", "1a", 0.2706, 0, 0.4906], ["Sn", "1b", 0.4959, 0.5, 0.7297], ["Ge", "1b", 0.7556, 0.5, 0.2351], ["Se", "1a", 0.3972, 0, 0.2528], ["Se", "1a", 0.8991, 0, 0.7574], ["Se", "1b", 0.4025, 0.5, 0.9668], ["Se", "1b", 0.8691, 0.5, 0.4547]], "relaxed_in": "r²SCAN+rVV10", "starting_structure": "a calculated one from the Open Quantum Materials Database"}, "ground_state": {"method": "r²SCAN+rVV10", "program": "dft", "energy_above_hull_meV_per_atom": 14, "magnetic_order": "none"}, "notes_on_the_results": {"notes": ["Without the coupling, neither edge is a threefold level that lies clear of the other bands, so no split-off energy is given.", "Spins at the valence edge: the band's two branches lie 1.8 meV apart. The edge lies 0.144 Å⁻¹ from the zone-boundary point k = (0.5, 0, −0.5), where time reversal makes them meet, and 92 meV higher than the band there. That is more than the splitting, so the edge has been moved by something else, and no linear coefficient describes it. Close to that point the band's branches part by 2αk, with α of 0.15 eV Å along [0 1 0], 0.08 roughly along [1 0 0], and next to nothing at right angles to both, which doesn't count as the edge's.", "Spins at the conduction edge: the band's two branches lie 38 meV apart, with their spins along [2 0 −3]. The edge is a valley away from the k-points at which time reversal makes them meet, so it has no linear coefficient. Of such points the band comes nearest to the edge at Γ, 145 meV higher, near which its branches part by 2αk, with α of 0.20 eV Å along [2 0 −3] and next to nothing across it.", "The remaining notes are on the crystal's structure and ground state.", "At its size, the gap in r²SCAN+rVV10 is typically 20 to 40% too narrow, by our tests, and can be under half the real one."]}, "run_times": {"this_property": ["r²SCAN single point, 2 runs (8 atoms): 15 s (50 k-points) and 37 s (192 k-points) on 4 vCPUs (AMD EPYC).", "r²SCAN single point with band energies (8 atoms, 100 k-points, bands at 178 k-points): 15 s on 16 vCPUs (AMD EPYC).", "r²SCAN single point with band energies, 2 runs (8 atoms, 100 k-points): 30 s (bands at 56 k-points) and 32 s (bands at 68 k-points) on 4 vCPUs (AMD EPYC).", "r²SCAN+SOC single point with band energies (8 atoms, 72 k-points, with a search for the band edges over many further k-points): 56 s on 16 vCPUs (AMD EPYC).", "Together these used 27 vCPU-minutes."]}}